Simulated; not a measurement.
{"formula": "TlYSe2", "space_group": "R-3m", "property": "phonon spectrum", "method": {"name": "harmonic phonons by finite displacements in r²SCAN+rVV10", "program": "The DFT code for the forces and phonopy 4.13 for the interpolation, with our own scripts for the force constants and sums", "known_error": "In our tests of r²SCAN on insulators without moments, the highest optical frequency at Γ, without any longitudinal shift, was typically 1.3% from the measured one (91 crystals) and the entropy at 298 K 1.2% (62), with nine in ten within about 6 and 4%, but one soft polar mode was 30% too low."}, "notes": ["The force constants are from frozen waves at 8 distinct wavevectors, on a superlattice that is at least 16 Å across.", "The LO–TO splitting is from Born charges and ε∞ found by perturbation theory with r²SCAN.", "The optical frequencies at Γ are without the shift of the longitudinal modes.", "The sums over the modes are given whether or not the crystal survives to each temperature, and leave out anharmonicity and thermal expansion.", "An instability between the calculated wavevectors could be missed, as could a weak one to a uniform strain.", "The Debye temperature is that of a Debye spectrum with the same mean frequency, and can lie far from the usual one, which rests on the sound waves.", "The dispersion's lines are in the reciprocal axes of the conventional cell, and run from Γ up to the wave that doubles the primitive cell. A point with * is interpolated, which is least sure for the lowest branches, and can make a real mode imaginary. At ζ = 0 the longitudinal modes have their shift for that direction.", "Wavevectors q are in the reciprocal axes of the conventional cell.", "The vibrations are calculated without spin–orbit coupling, which can shift them with such heavy atoms.", "The remaining notes are on the crystal's structure and ground state.", "The gap in r²SCAN+rVV10 is typically 20 to 30% too narrow, by our tests."], "values": {"has_imaginary_modes": false, "highest_frequency_cm-1": 232, "optical_frequencies_at_gamma_cm-1": [47, 47, 69, 130, 130, 150, 150, 165, 201], "highest_longitudinal_frequency_at_gamma_cm-1": 232, "frequencies_at_zone_boundary_cm-1": {"q = (0, 0, 3/2)": [33, 33, 42, 42, 69, 71, 127, 127, 151, 151, 168, 231], "q = (0, 1/2, 1)": [36, 37, 45, 80, 83, 122, 128, 135, 149, 155, 165, 192], "q = (1/2, 0, 1/2)": [38, 40, 53, 85, 86, 116, 123, 126, 151, 160, 162, 204]}, "dispersion_cm-1": {"(ζ, 0, 0)": {"ζ = 0": [0, 0, 0, 47, 52, 69, 130, 130, 150, 165, 201, 218], "ζ = 3/8*": [37, 41, 49, 79, 80, 116, 125, 135, 151, 154, 163, 205], "ζ = 3/4": [28, 32, 44, 63, 69, 91, 130, 144, 150, 158, 178, 196], "ζ = 9/8*": [30, 33, 48, 50, 63, 73, 126, 134, 152, 157, 178, 218], "ζ = 3/2": [36, 37, 45, 80, 83, 122, 128, 135, 149, 155, 165, 192]}, "(ζ, ζ, 0)": {"ζ = 0": [0, 0, 0, 47, 52, 69, 130, 130, 150, 165, 201, 218], "ζ = 1/6*": [34, 40, 46, 74, 75, 100, 133, 133, 155, 155, 174, 202], "ζ = 1/4": [38, 40, 47, 76, 99, 115, 133, 137, 153, 159, 169, 184], "ζ = 1/3*": [38, 46, 46, 81, 118, 119, 125, 131, 150, 159, 177, 178], "ζ = 1/2": [36, 37, 45, 80, 83, 122, 128, 135, 149, 155, 165, 192]}, "(0, 0, ζ)": {"ζ = 0": [0, 0, 0, 47, 47, 105, 130, 130, 150, 150, 165, 232], "ζ = 3/8*": [11, 11, 19, 46, 46, 102, 130, 130, 150, 150, 165, 232], "ζ = 3/4*": [22, 22, 37, 45, 45, 95, 129, 129, 151, 151, 166, 232], "ζ = 9/8*": [30, 30, 44, 44, 54, 84, 127, 127, 151, 151, 168, 231], "ζ = 3/2": [33, 33, 42, 42, 69, 71, 127, 127, 151, 151, 168, 231]}}, "density_of_states": {"bin_width_cm-1": 20, "percent_of_modes": [0, 14, 13, 9, 7, 6, 17, 16, 8, 6, 3, 0]}, "mean_frequency_cm-1": 110, "mean_frequency_by_element_cm-1": {"Tl": 44, "Y": 140, "Se": 128}, "debye_temperature_of_the_mean_frequency_K": 211, "widest_gap_cm-1": 0, "zero_point_energy_meV_per_atom": 20.5, "vibrational_free_energy_meV_per_atom": {"50 K": 19, "100 K": 11, "200 K": -18, "298 K": -59, "600 K": -230, "1000 K": -516}, "vibrational_entropy_J_per_K_mol_atoms": {"50 K": 8.8, "100 K": 20.2, "200 K": 35.4, "298 K": 44.9, "600 K": 62.1, "1000 K": 74.7}, "isochoric_heat_capacity_J_per_K_mol_atoms": {"50 K": 12.4, "100 K": 19.8, "200 K": 23.4, "298 K": 24.2, "600 K": 24.8, "1000 K": 24.9}, "isochoric_specific_heat_at_298_K_J_per_g_K": 0.215, "mean_on_site_force_constant_N_per_m": {"Tl": 26, "Y": 116, "Se": 83}, "rms_displacement_along_one_axis_at_298_K_Å": {"Tl": 0.148, "Y": 0.094, "Se": 0.098}, "rms_displacement_along_one_axis_at_0_K_Å": {"Tl": 0.045, "Y": 0.041, "Se": 0.044}, "rms_displacement_by_axis_at_298_K_Å": {"Tl": {"c": 0.148, "perpendicular to c": 0.149}, "Y": {"c": 0.104, "perpendicular to c": 0.089}, "Se": {"c": 0.1, "perpendicular to c": 0.097}}}, "structure": {"cell": {"a": 4.141, "c": 23.077}, "sites": [["Tl", "3a", 0, 0, 0], ["Y", "3b", 0, 0, 0.5], ["Se", "6c", 0, 0, 0.2354]], "relaxed_in": "r²SCAN+rVV10", "starting_structure": "a calculated one from the Materials Project"}, "ground_state": {"method": "r²SCAN+rVV10", "program": "dft", "energy_above_hull_meV_per_atom": 0, "magnetic_order": "none"}, "notes_on_the_results": {"notes": ["The zone's boundary is listed only where a wave doubles the cell. The softest mode there has 99% of its kinetic energy on Tl, and moves the atoms mostly perpendicular to c. Tl moves furthest.", "The spectrum has no gap wider than 6 cm⁻¹."]}, "run_times": {"this_property": ["r²SCAN+rVV10 single point, 7 runs (4 atoms, 256 k-points): 7 to 24 s each on 4 vCPUs (AMD EPYC), summing to 2.1 min.", "r²SCAN+rVV10 single point, 27 runs: from 7 s (8 atoms, 128 k-points) to 24 s (16 atoms, 64 k-points) on 16 vCPUs (AMD EPYC), summing to 7.2 min.", "r²SCAN DFPT permittivity and Born charges with their ground state (4 atoms, 196 k-points, further k-points of its own for the field's response): 28 s on 4 vCPUs (Intel Xeon Platinum 8488C).", "phonopy, phonon spectrum and thermal properties from given force constants (4 atoms): 2 s on 4 vCPUs (AMD EPYC).", "phonopy, phonon density of states from given force constants (4 atoms): 2 s on 4 vCPUs (AMD EPYC).", "phonopy, phonon dispersion from given force constants (4 atoms): 2 s on 4 vCPUs (AMD EPYC).", "Together these used 2.1 vCPU-hours."]}}